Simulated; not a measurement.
{"formula": "Sr3Ga2Sn3", "space_group": "Cmcm", "property": "band gap", "method": {"name": "HSE06, without phonons or spin–orbit coupling, but for the values that name the coupling", "program": "dft", "known_error": "In our tests HSE06 closed several narrow gaps, of up to 0.3 eV, and an optical one of 0.75 eV. A zero can also be false where the real crystal has a lower symmetry."}, "structure": {"cell": {"a": 4.755, "b": 12.261, "c": 16.064}, "sites": [["Sr", "4c", 0, 0.1607, 0.25], ["Sr", "8f", 0, 0.4323, 0.1078], ["Ga", "8f", 0, 0.2605, 0.6017], ["Sn", "4c", 0, 0.8682, 0.25], ["Sn", "8f", 0, 0.1367, 0.0467]], "relaxed_in": "r²SCAN", "starting_structure": "a calculated one from the Alexandria database"}, "values": {"band_gap_eV": 0.0, "band_gap_with_spin_orbit_eV": 0.0}, "ground_state": {"method": "r²SCAN", "program": "dft", "energy_above_hull_meV_per_atom": 83, "band_gap_eV": 0.0, "band_gap_with_spin_orbit_eV": 0.0, "magnetic_order": "none"}, "notes_on_the_results": {"notes": ["The valence and conduction bands overlap, by at least 0.39 eV.", "When HSE06 is made self-consistent with spin–orbit coupling, any gap is still under 0.05 eV."]}, "run_times": {"this_property": ["HSE06 single point with band energies (16 atoms, 54 k-points, bands at 12 k-points): 84 s on 32 vCPUs (Intel Xeon).", "HSE06+SOC single point with band energies (16 atoms, 54 k-points, bands at 3 k-points): 19 min on 8 vCPUs (Intel Xeon).", "Together these used 3.3 vCPU-hours."]}}